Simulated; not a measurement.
{"formula": "K2VBr2Cl4", "space_group": "I4/m", "property": "effective masses", "method": {"name": "r²SCAN+U+rVV10 without spin–orbit coupling or phonons, as the bare bands' conductivity masses, averaged over each edge's carriers at 300 K", "program": "The DFT code and BoltzTraP2 26.3.1"}, "notes": ["A carrier's mass is the harmonic mean over directions.", "The distance to the next band is the least at one k-point, among the states within 0.1 eV of the edge.", "The masses are averaged over magnetic domains.", "A density-of-states mass is that of one band with both spins which would hold as many carriers.", "The moments are held in their order, which a real crystal may have lost at 300 K. Another order, even of nearly the same energy, can halve or double a heavy mass.", "These masses can depend strongly on the U, and with the same U two codes differed by a quarter in one of our tests. Real carriers in such a crystal may hop as small polarons, which are left out.", "Coordinates of k are in the reciprocal axes of the conventional cell.", "The remaining notes are on the crystal's structure and ground state.", "In our tests on five chlorides and bromides, the gap in r²SCAN with a U was up to 1.5 eV too narrow.", "r²SCAN+U+rVV10 can choose the wrong magnetic order, or give one to a crystal that really has none.", "A U can give moments to a compound with one d electron that really has none, as it does the metal SrVO₃, and VO₂, whose ions really pair.", "With a U, an order of the d orbitals can distort a crystal far more than it really does."], "caution": "Some of these results are doubtful; see the notes after them.", "values": {"electron_mass_mₑ": 2.8, "electron_masses_by_direction_mₑ": {"in the ab plane": 2.0, "along c": 10}, "electron_density_of_states_mass_mₑ": 2.0, "effective_density_of_conduction_states_at_300_K_per_cm3": 7.1e+19, "conduction_bottom_at": "zone-boundary point k = (0, 0, 1)", "distance_to_the_next_conduction_band_of_its_spin_eV": 0.0, "distance_to_the_conduction_bottom_of_the_other_spin_eV": 0.84, "hole_mass_mₑ": 3.2, "hole_masses_by_direction_mₑ": {"in the ab plane": 3.8, "along c": 2.4}, "hole_density_of_states_mass_mₑ": 2.0, "effective_density_of_valence_states_at_300_K_per_cm3": 7.2e+19, "valence_top_at": "zone-boundary point k = (0, 0, 1)", "distance_to_the_next_valence_band_of_its_spin_eV": 0.36, "distance_to_the_valence_top_of_the_other_spin_eV": 0.2}, "structure": {"cell": {"a": 6.772, "c": 10.409}, "sites": [["K", "4d", 0, 0.5, 0.25], ["V", "2a", 0, 0, 0], ["Br", "4e", 0, 0, 0.2422], ["Cl", "8h", 0.1903, 0.2813, 0]], "relaxed_in": "r²SCAN+U+rVV10 (U = 1 eV on V)", "starting_structure": "a calculated one, made by putting other elements into a structure from the Materials Project or the Crystallography Open Database and relaxing it with the learned potential PET-OMat"}, "ground_state": {"method": "r²SCAN+U+rVV10", "program": "dft", "energy_above_hull_meV_per_atom": 12, "magnetic_order": "ferromagnetic", "kind_of_order_is_decided_in_this_method": false}, "notes_on_the_results": {"notes": ["HSE06 puts the valence top at Γ, so the holes' masses may differ from these.", "The gap of these bands, 0.94 eV, is well under HSE06's, 2.09, but HSE06 can overstate the gaps of such compounds, so either may be the nearer.", "The remaining notes are on the crystal's structure and ground state.", "The crystal's relaxation moved far from the starting structure.", "The crystal's relaxation began in space group Fmmm with 9 atoms in the primitive cell, and didn't keep that symmetry.", "The magnetic order is undecided, since the lowest states are too close to rank with confidence.", "The gap depends on the order: in r²SCAN+U+rVV10 and on the same k-points, another state, with opposed spins and no net moment, has a gap that is 0.22 eV wider."], "on_the_method": {"known_error": "We have no test on magnets or on bands as narrow as its holes', whose masses depend strongly on the functional and the U, and whose real carriers often hop as small polarons."}}, "run_times": {"this_property": ["r²SCAN+U+rVV10 single point with band energies, 5 runs (9 atoms, 180 k-points, spin-polarised): from 14 s (bands at 68 k-points) to 39 s (bands at 235 k-points) on 16 vCPUs, summing to 2.4 min.", "BoltzTraP2, band interpolation and Boltzmann transport (9 atoms, 9 bands, 556 irreducible k-points): 8 s on 4 vCPUs (AMD EPYC).", "Together these used 39 vCPU-minutes."]}}